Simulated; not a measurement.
{"formula": "LaRhPdSnAs", "space_group": "P4/nmm", "property": "orbital make-up of the electronic states", "method": {"name": "r²SCAN, with Löwdin's projections of the states", "program": "our DFT code", "known_error": "In our tests on 61 crystals, our DFT code and VASP agreed within 0.05 eV on a centre and 1 point on a share nine times in ten, but another choice of orbitals often changes a share by 10 to 60% of itself, and typically moves a centre by 0.1 eV, or by 0.3 for an early metal's d and 0.7 for a metal's p."}, "notes": ["Our DFT code projects the states on free atoms' orbitals, made orthogonal by Löwdin's method, and our own script averages over energy, so counts and shares are approximate.", "A shell's centre is the mean energy of the middle 80% of its filled states, over all its element's atoms, and its marks are the means around their 10% and 90% points. Its count includes its share of the bonds, so a formally empty shell has one too.", "Energies are from the Fermi level, and states are counted down to −12 eV, or −17 for La 5d, Sn 5s, Sn 5p, As 4s and As 4p. A shell may have gaps between its marks, so its centre is a mean and needn't be a level. Weight in a distant band can pull a mark far out, and the centre too.", "Densities of states are of both spins, and are converged to about 5%, except beside narrow peaks and in dips. Those at the Fermi level are averaged over about 0.1 eV, so beside a steep edge they take in its tail.", "The rest of the states lies in shells that aren't named, such as most elements' outer s, or in no orbital, as between the atoms. Most metals' empty p shells aren't projected on, so their neighbours' counts and shares take in part of that weight.", "The d shell of La is wide enough to take in part of the neighbours' states, so its weight in the filled states and at the Fermi level can be too high.", "The f shell of La is empty in the free atom, so its count is mixed in from other states, and its weight in the filled states and at the Fermi level depends much on the projection.", "These states are calculated without spin–orbit coupling, which would split Sn 5p."], "values": {"filled_shells": {"La 5d": {"electrons_per_atom": 2.1, "centre_eV": -2.54, "lower_mark_eV": null, "upper_mark_eV": -0.4}, "La 4f": {"electrons_per_atom": 0.2, "centre_eV": -1.87, "lower_mark_eV": -5.1, "upper_mark_eV": -0.3}, "Rh 4d": {"electrons_per_atom": 8.3, "centre_eV": -2.87, "lower_mark_eV": -5.1, "upper_mark_eV": -1.2}, "Pd 4d": {"electrons_per_atom": 9.3, "centre_eV": -3.16, "lower_mark_eV": -4.3, "upper_mark_eV": -1.9}, "Sn 5s": {"electrons_per_atom": 1.4, "centre_eV": -7.73, "lower_mark_eV": -8.7, "upper_mark_eV": -3.0}, "Sn 5p": {"electrons_per_atom": 2.7, "centre_eV": -2.75, "lower_mark_eV": -4.6, "upper_mark_eV": -0.5}, "As 4s": {"electrons_per_atom": 1.5, "centre_eV": -11.72, "lower_mark_eV": -12.6, "upper_mark_eV": -7.7}, "As 4p": {"electrons_per_atom": 3.4, "centre_eV": -3.92, "lower_mark_eV": -6.0, "upper_mark_eV": -1.0}}, "states_at_the_fermi_level_per_eV_per_atom": 0.47, "mean_states_per_eV_per_atom_in_ranges_from_the_fermi_level": {"−1.5 to 0 eV": 0.61, "−0.3 to 0 eV": 0.45, "0 to 0.3 eV": 0.52, "0 to 1.5 eV": 0.42}, "shares_at_the_fermi_level_percent": {"La 5d": 25, "Sn 5p": 24, "Rh 4d": 17, "Pd 4d": 12, "As 4p": 8, "La 4f": 3, "As 4s": 2, "Sn 5s": 1, "the rest": 6}, "states_at_the_fermi_level_per_eV_per_atom_of_its_element": {"La 5d": 0.6, "La 4f": 0.081, "Rh 4d": 0.41, "Pd 4d": 0.28, "Sn 5s": 0.033, "Sn 5p": 0.57, "As 4s": 0.055, "As 4p": 0.19}}, "structure": {"origin_choice": 2, "cell": {"a": 4.565, "c": 10.007}, "sites": [["La", "2c", 0.25, 0.25, 0.2725], ["Rh", "2c", 0.25, 0.25, 0.5976], ["Pd", "2a", 0.75, 0.25, 0], ["Sn", "2c", 0.25, 0.25, 0.862], ["As", "2b", 0.75, 0.25, 0.5]], "relaxed_in": "r²SCAN", "starting_structure": "a calculated one from the Open Quantum Materials Database"}, "ground_state": {"method": "r²SCAN", "program": "our DFT code", "energy_above_hull_meV_per_atom": 58, "magnetic_order": "none"}, "notes_on_the_results": {"notes": ["Part of La 5d lies far down, among the s bands, which pull its lower mark down to −7.8 eV, so that isn't given as a value.", "Within 1.5 eV of the Fermi level the density of states, per eV and atom and averaged over about 0.1 eV, is highest (0.93) at −1.15 eV. Within 1.5 eV of the Fermi level it is lowest (0.26) at +0.95 eV."]}, "run_times": {"this_property": ["Our DFT code, r²SCAN single point with density of states (10 atoms, 256 k-points, 1,575-point k-mesh for the density of states): 14 s on 16 vCPUs (AMD EPYC)."]}}